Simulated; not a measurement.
{"formula": "Mg2Rh2Zn3", "space_group": "C2/m", "property": "relaxed structure and formation energy", "method": {"name": "r²SCAN", "program": "dft", "known_error": "On alloys and other crystals with few anions or none in our tests, it missed measured formation enthalpies by 0.05 eV per atom and volumes by 1.5% on average. Its competing phases and elements may have used any of our builds. Put on one zero, their energies agreed within 0.13 meV per atom in nine of ten, but about one magnetic run in fifty ended in another state."}, "notes": ["A learned potential took the relaxation's first steps, and DFT finished it. No distortion of lower symmetry was looked for, except any that an order of spins or orbitals brings, so the crystal may be unstable against one.", "The hull is built from a list of measured and predicted phases of these elements, in the same method. Most of those were relaxed by a learned potential and then loosely by DFT, which in a few left the potential's cell as it was.", "In our tests the cohesive energies of 22 transition metals missed by 0.4 eV per atom on average, and a compound carries its elements' errors in proportion.", "The states at the Fermi level are averaged over about 0.1 eV.", "A label such as Zn1 counts that element's sites, in the structure's order.", "The formation energy is relative to hcp Mg, fcc Rh and hcp Zn.", "Our list of phases has no other structure of this formula, so none was compared."], "values": {"formation_energy_eV_per_atom": -0.394, "energy_above_hull_meV_per_atom": 38, "cohesive_energy_eV_per_atom": 3.07, "band_gap_eV": 0.0, "states_at_fermi_level_per_eV_per_atom": 0.26, "unenhanced_sommerfeld_coefficient_mJ_per_K2_per_mol_of_atoms": 0.61, "density_g_per_cm3": 7.28, "volume_Å3_per_atom": 14.68, "magnetic_order": "none", "dimensions_of_bonding": 3, "is_polar": false, "nearest_neighbours_Å": {"Rh–Zn": 2.57, "Zn–Zn": 2.59, "Mg–Rh": 2.72}, "neighbours": {"Mg": "5 Rh (4 at 2.72 and 1 at 3.17 Å), 4 Zn (2 at 2.75, 1 at 2.98 and 1 at 3.16 Å) and 5 Mg (1 at 2.77, 2 at 2.93 and 2 at 3.16 Å)", "Rh": "6 Zn (5 at 2.57 to 2.75 and 1 at 3.10 Å), 5 Mg (4 at 2.72 and 1 at 3.17 Å) and 2 Rh at 3.16 Å", "Zn1": "4 Rh at 2.57 Å, 4 Zn at 2.64 Å and 2 Mg at 2.98 Å", "Zn2": "4 Zn (2 at 2.59 and 2 at 2.64 Å), 4 Rh (2 at 2.60, 1 at 2.75 and 1 at 3.10 Å) and 3 Mg (2 at 2.75 and 1 at 3.16 Å) [3 more Zn at 3.08 to 3.16 Å]"}, "lowest_mixture_of_other_formulas": [{"formula": "Mg2RhZn3", "space_group": "R-3m", "share_of_atoms": 0.463, "formation_energy_eV_per_atom": -0.399, "structure_is_from": "Alexandria"}, {"formula": "MgRh3Zn4", "space_group": "P4/mmm", "share_of_atoms": 0.366, "formation_energy_eV_per_atom": -0.454, "structure_is_from": "Alexandria"}, {"formula": "Mg6Rh5Zn", "space_group": "Immm", "share_of_atoms": 0.171, "formation_energy_eV_per_atom": -0.474, "structure_is_from": "Alexandria"}], "energy_above_that_mixture_meV_per_atom": 38}, "structure": {"cell": {"a": 9.728, "b": 3.163, "c": 6.744, "beta": 97.9}, "sites": [["Mg", "4i", 0.1267, 0, 0.4282], ["Rh", "4i", 0.4148, 0, 0.2582], ["Zn", "2a", 0, 0, 0], ["Zn", "4i", 0.2903, 0, 0.8672]], "relaxed_in": "r²SCAN", "before_relaxation": {"source": "a calculated one from the Alexandria database", "space_group": "C2/m", "cell": {"a": 9.905, "b": 3.19, "c": 6.801, "beta": 98.25}, "sites": [["Mg", "4i", 0.1261, 0, 0.429], ["Rh", "4i", 0.4152, 0, 0.2595], ["Zn", "2a", 0, 0, 0], ["Zn", "4i", 0.2897, 0, 0.8655]]}}, "notes_on_the_results": {"notes": ["No lower state came from starting with parallel spins."]}, "run_times": {"relaxation_and_ground_state": ["The learned potential PET-MAD, first guess at the structure, which DFT may not use (7 atoms): 11 s on 4 vCPUs (AMD EPYC).", "r²SCAN single point, 4 runs (7 atoms): from 10 s (384 k-points, light settings) to 19 s (384 k-points, spin-polarised, light settings) on 4 vCPUs (AMD EPYC), summing to 56 s.", "r²SCAN single point (7 atoms, 960 k-points): 9 s on 16 vCPUs (AMD EPYC).", "r²SCAN relaxation, 2 runs (7 atoms): 11 s (384 k-points, 6 steps) and 19 s (960 k-points, 5 steps) on 16 vCPUs (AMD EPYC).", "r²SCAN single point with band energies (7 atoms, 480 k-points, bands at 614 k-points): 11 s on 16 vCPUs (AMD EPYC).", "Together these used 18 vCPU-minutes."]}}